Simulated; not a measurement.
{"formula": "PdCu", "space_group": "Pm-3m", "property": "relaxed structure and formation energy", "method": {"name": "r²SCAN", "program": "dft", "known_error": "On alloys and other crystals with few anions or none in our tests, it missed measured formation enthalpies by 0.05 eV per atom and volumes by 1.5% on average. Its competing phases and elements may have used any of our builds. Put on one zero, their energies agreed within 0.13 meV per atom in nine of ten, but about one magnetic run in fifty ended in another state."}, "notes": ["The hull is built from a list of measured and predicted phases of these elements, in the same method. Most of those were relaxed by a learned potential and then loosely by DFT, which in a few left the potential's cell as it was.", "In our tests the cohesive energies of 22 transition metals missed by 0.4 eV per atom on average, and a compound carries its elements' errors in proportion.", "The states at the Fermi level are averaged over about 0.1 eV.", "The formation energy is relative to fcc Pd (ferromagnetic in r²SCAN, unlike the real metal; the moments lower that metal by about 10 meV per Pd atom) and fcc Cu."], "values": {"formation_energy_eV_per_atom": -0.124, "energy_above_hull_meV_per_atom": 0, "cohesive_energy_eV_per_atom": 4.12, "band_gap_eV": 0.0, "states_at_fermi_level_per_eV_per_atom": 0.55, "unenhanced_sommerfeld_coefficient_mJ_per_K2_per_mol_of_atoms": 1.31, "density_g_per_cm3": 10.67, "volume_Å3_per_atom": 13.23, "magnetic_order": "none", "dimensions_of_bonding": 3, "is_polar": false, "nearest_neighbours_Å": {"Pd–Cu": 2.58}, "neighbours": {"Pd": "8 Cu at 2.58 Å and 6 Pd at 2.98 Å", "Cu": "8 Pd at 2.58 Å and 6 Cu at 2.98 Å"}, "lowest_mixture_of_other_formulas": [{"formula": "Pd3Cu4", "space_group": "R-3", "share_of_atoms": 0.7, "formation_energy_eV_per_atom": -0.121, "structure_is_from": "Alexandria"}, {"formula": "Pd2Cu", "space_group": "I4/mmm", "share_of_atoms": 0.3, "formation_energy_eV_per_atom": -0.081, "structure_is_from": "Alexandria"}], "energy_above_that_mixture_meV_per_atom": -15}, "measured": ["Measured at an unlisted temperature: a = 2.988 Å (Wyckoff, Crystal Structures, volume 1, 1963; COD 9008813). The relaxed volume is 0.8% smaller.", "The measured enthalpy of formation is −0.131 eV per atom, taken here to be of the form with space group Pm-3m (quoted by Nepal et al., arXiv:2007.11150, 2020).", "The measured resistivity is 5.48 μΩ cm, with traces of the disordered fcc phase, at an unstated temperature, by measuring electrical resistance, on a polycrystal (Novikova et al., 2021).", "A measured enthalpy of formation is usually for about 298 K, and from the elements in their standard states. It includes zero-point motion and the heat that the compound and its elements take up from 0 K, which a calculated formation energy leaves out.", "Measured: formation enthalpy -25.3 kJ/mol.", "Measured: formation enthalpy -25.3 kJ/mol, or -0.131 eV/atom.", "Measured: volume 13.34 Å³/atom (diffraction)."], "structure": {"cell": {"a": 2.98}, "sites": [["Pd", "1a", 0, 0, 0], ["Cu", "1b", 0.5, 0.5, 0.5]], "relaxed_in": "r²SCAN", "before_relaxation": {"source": "a calculated one from the Open Quantum Materials Database", "space_group": "P2/m", "cell": {"a": 4.517, "b": 2.78, "c": 6.805, "beta": 105.14}, "sites": [["Pd", "1a", 0, 0, 0], ["Pd", "2m", 0.2504, 0, 0.6667], ["Cu", "1e", 0.5, 0.5, 0], ["Cu", "2n", 0.2588, 0.5, 0.3327]]}}, "notes_on_the_results": {"notes": ["DFT reaches this structure both by itself and after a learned potential has taken the relaxation's first steps. No distortion of lower symmetry was looked for, except any that an order of spins or orbitals brings, so the crystal may be unstable against one.", "The crystal's relaxation began in space group P2/m with 6 atoms in the primitive cell, and ended within 0.03 Å of the higher symmetry of space group Pm-3m.", "Learned potentials relaxed some other structures of this formula and put them higher, and DFT didn't calculate them, so one may still be lower. The nearest are in space groups R-3m and P-6m2, and are estimated to lie about 40 and 55 meV per atom higher.", "The relaxed crystal is itself among the listed phases, one from the Materials Project, and the Materials Project or the COD lists a sample in its space group.", "No lower state came from starting with parallel spins."]}, "run_times": {"relaxation_and_ground_state": ["The learned potential PET-MAD, first guess at the structure, which DFT may not use (6 atoms): 13 s on 4 vCPUs (Intel Xeon).", "r²SCAN single point, 9 runs: from 4 s (2 atoms, 2,048 k-points, light settings) to 22 s (6 atoms, 384 k-points, spin-polarised, light settings) on 4 vCPUs (Intel Xeon), summing to 1.7 min.", "r²SCAN relaxation, 3 runs (6 atoms): from 9 s (486 k-points, 6 steps) to 31 s (1,056 k-points, 4 steps) on 16 vCPUs (Intel Xeon), summing to 53 s.", "r²SCAN relaxation, 4 runs: from 7 s (2 atoms, 3,456 k-points, 2 steps) to 18 s (6 atoms, 168 k-points, 8 steps) on 4 vCPUs (Intel Xeon), summing to 50 s.", "r²SCAN single point with band energies (2 atoms, 13×13×13 k-mesh, bands at 288 k-points): 7 s on 4 vCPUs (Intel Xeon).", "Together these used 25 vCPU-minutes."]}}